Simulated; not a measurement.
{"formula": "WRu3", "space_group": "Pm-3m", "property": "electric field gradients and quadrupole couplings", "method": {"name": "r²SCAN", "program": "dft", "known_error": "In our tests on 74 crystals, 83 quadrupole couplings of various elements lay typically 10% from the measured ones, and within 25% four times in five, though small ones can be far off."}, "notes": ["The gradients are for atoms at rest. Vzz is the tensor's principal value of largest size. A coupling is the size of eQVzz/h, for the isotope's tabulated quadrupole moment Q (Stone, IAEA, INDC(NDS)-0833, 2021).", "Spin–orbit coupling is left out, which can move the gradients at and beside W. In our tests it moved some heavy elements' by next to nothing, and Bi's in Bi₂Se₃ by over half."], "caution": "The crystal's structure or ground state is in some doubt; see the notes after the results.", "structure": {"cell": {"a": 3.833}, "sites": [["W", "1a", 0, 0, 0], ["Ru", "3c", 0, 0.5, 0.5]], "relaxed_in": "r²SCAN", "starting_structure": "a calculated one from the Alexandria database"}, "values": {"sites": {"W": {"Vzz_1e21_V_per_m2": 0.0}, "Ru": {"Vzz_1e21_V_per_m2": 0.74, "asymmetry": 0.0, "Vzz_axis": "along ⟨100⟩", "isotope": "101Ru", "quadrupole_coupling_size_MHz": 8.18, "highest_NQR_line_MHz": 2.45}}}, "ground_state": {"method": "r²SCAN", "program": "dft", "energy_above_hull_meV_per_atom": 38, "magnetic_order": "none"}, "notes_on_the_results": {"notes": ["Among the atoms of Ru, Vzz lies along 3 different directions.", "By Löwdin's projections, Ru's d orbitals hold 7.24 electrons, and dxy + dx²−y² − (dxz + dyz)/2 − dz² is +0.05, with z along the axis of Vzz. These counts move charge from anions to cations, so they compare only between sites with like neighbours, and to about 0.03 electron. A positive imbalance makes Vzz more positive, but uneven p orbitals, which aren't counted, often outweigh it.", "The remaining notes are on the crystal's structure and ground state.", "The crystal lies 38 meV per atom above another structure of this formula, one from the Materials Project in space group P6_3/mmc."]}, "run_times": {"this_property": ["r²SCAN single point with electric field gradients, 2 runs (4 atoms): 12 s (6,750 k-points) and 23 s (19,652 k-points) on 4 vCPUs (AMD EPYC).", "r²SCAN single point (4 atoms, 3,456 k-points): 10 s on 4 vCPUs (AMD EPYC).", "Together these used 3.0 vCPU-minutes."]}}